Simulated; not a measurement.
{"formula": "Sr2Ag4InBi3", "space_group": "P-4m2", "property": "Bader charges", "method": {"name": "r²SCAN+rVV10, with Bader's analysis of the density", "program": "our DFT code", "known_error": "In our tests on over 100 crystals, our DFT code's and VASP's mean charges of an element differed by 0.01 e in the median, and by about 0.3 e at most, in perchlorates, where our DFT code's match a calculation with all the electrons."}, "notes": ["Sites are numbered by element in the order of the structure's list, and are given only where an element's atoms differ by 0.05 e or more.", "A Bader charge is not an oxidation state: in a salt it's usually smaller, and in an alloy it also counts how the atoms share the space.", "Our own script averages the atoms' charges, and gives any maximum of the density on a bond between two like atoms of a non-metal or metalloid to those atoms.", "Electrons between the atoms, as in an electride, count as an atom's unless the density has a maximum there.", "The values leave out spin–orbit coupling."], "values": {"mean_charges_e": {"Sr": 1.43, "Ag": -0.35, "In": 0.06, "Bi": -0.51}, "charges_of_unlike_sites_e": {"Ag1": -0.16, "Ag2": -0.17, "Ag3": -0.53, "Bi1": -0.25, "Bi2": -0.64}, "mean_basin_volumes_Å3": {"Sr": 21.5, "Ag": 24.5, "In": 26.7, "Bi": 33.7}}, "structure": {"cell": {"a": 4.655, "c": 12.403}, "sites": [["Sr", "2g", 0, 0.5, 0.2408], ["Ag", "1a", 0, 0, 0], ["Ag", "1b", 0.5, 0.5, 0], ["Ag", "2g", 0, 0.5, 0.6381], ["In", "1c", 0.5, 0.5, 0.5], ["Bi", "1d", 0, 0, 0.5], ["Bi", "2g", 0, 0.5, 0.8611]], "relaxed_in": "r²SCAN+rVV10", "starting_structure": "a calculated one from the Alexandria database"}, "ground_state": {"method": "r²SCAN+rVV10", "program": "our DFT code", "energy_above_hull_meV_per_atom": 79, "magnetic_order": "none"}, "run_times": {"this_property": ["Our DFT code, r²SCAN+rVV10 single point with Bader charges (10 atoms, 324 k-points): 56 s on 4 vCPUs (AMD EPYC)."]}}